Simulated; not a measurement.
{"formula": "Zn4MnO5", "space_group": "P3m1", "property": "phonon spectrum", "method": {"name": "harmonic phonons by finite displacements in r²SCAN+U", "program": "The DFT code for the forces and phonopy 4.13 for the interpolation, with our own scripts for the force constants and sums", "known_error": "In our tests of r²SCAN on magnetic insulators, mostly with a U, the highest optical frequency at Γ, without any longitudinal shift, was typically 1% from the measured one and at worst 35% (17 crystals), and the entropy, which lacks the spins' part, up to 22% too low (4)."}, "notes": ["The force constants are from frozen waves at 12 distinct wavevectors, on a superlattice that is at least 11 Å across.", "In its magnetic state the force constants repeat in a cell 2 times the primitive one, in which modes are counted.", "The LO–TO splitting is from Born charges and ε∞ found by perturbation theory with PBEsol+U, on the crystal as relaxed in PBEsol+U, with a U of 3.9 eV on Mn, so the longitudinal modes and the highest frequency are less sure than the rest.", "The modes are counted in a larger cell than the crystal's primitive one, and each wave holds several of the crystal's own. So Γ, the zone's boundary and a wave that doubles the cell are here the larger cell's, and no frequency counts as the crystal's value at one of those.", "The sums over the modes are given whether or not the crystal survives to each temperature, and leave out anharmonicity, thermal expansion and the spins' part.", "An instability between the calculated wavevectors could be missed, as could a weak one to a uniform strain.", "The Debye temperature is that of a Debye spectrum with the same mean frequency, and can lie far from the usual one, which rests on the sound waves.", "Wavevectors q are in the reciprocal axes of the conventional cell.", "The remaining notes are on the crystal's structure and ground state.", "A non-collinear magnetic order, of which none was calculated, may be lower.", "In our tests on oxides of divalent Mn or Ni, the gap in r²SCAN with a U was mostly too narrow, by up to 1.8 eV.", "r²SCAN+U can choose the wrong magnetic order, or give one to a crystal that really has none."], "caution": "Some of these results are doubtful; see the notes after them.", "values": {"has_imaginary_modes": null, "highest_frequency_cm-1": 564, "dispersion_in_the_larger_cell_cm-1": {"(ζ, 0, 0)": {"ζ = 0": [0, 0, 0, 29, 30, 30, 31, 52, 53, 59, 59, 74, 74, 77, 77, 80, 82, "…", 550, 554, 555, 560, 563], "ζ = 1/4*": [67, 70, 73, 74, 75, 77, 87, 91, 92, 94, 95, 99, 102, 104, 105, "…", 546, 549, 551, 553, 554], "ζ = 1/2": [84, 84, 90, 90, 91, 91, 98, 98, 101, 101, 103, 103, 108, 108, 108, 108, 111, 111, 118, 118, 120, 120, 121, 121, 122, 122, 124, 124, 126, 126, "…", 537, 537, 540, 540, 541, 541, 542, 542, 543, 543]}, "(ζ, ζ, 0)": {"ζ = 0": [0, 0, 0, 29, 30, 30, 31, 52, 53, 59, 59, 74, 74, 77, 77, 80, 82, "…", 550, 554, 555, 560, 563], "ζ = 1/3*": [78, 80, 85, 87, 89, 94, 94, 97, 97, 99, 102, 103, 105, 110, 119, "…", 547, 548, 552, 555, 556], "ζ = 1/2": [84, 84, 90, 90, 91, 91, 98, 98, 101, 101, 103, 103, 108, 108, 108, 108, 111, 111, 118, 118, 120, 120, 121, 121, 122, 122, 124, 124, 126, 126, "…", 537, 537, 540, 540, 541, 541, 542, 542, 543, 543]}, "(0, 0, ζ)": {"ζ = 0": [0, 0, 0, 29, 30, 30, 31, 52, 53, 59, 59, 74, 74, 77, 77, 80, 82, "…", 550, 554, 555, 561, 563], "ζ = 1/4*": [8, 8, 21, 23, 23, 37, 37, 49, 50, 61, 61, 62, 72, 72, 79, "…", 550, 553, 557, 562, 564], "ζ = 1/2": [14, 14, 17, 17, 40, 41, 42, 42, 45, 45, 64, 64, 70, 70, 80, 81, "…", 553, 555, 556, 562, 563]}}, "density_of_states": {"bin_width_cm-1": 40, "percent_of_modes": [0, 3, 16, 13, 4, 6, 8, 0, 0, 1, 14, 15, 6, 14, 0]}, "mean_frequency_cm-1": 313, "mean_frequency_by_element_cm-1": {"Zn": 183, "Mn": 197, "O": 441}, "debye_temperature_of_the_mean_frequency_K": 601, "widest_gap_cm-1": 108, "branch_groups": [{"branches": 60, "range_cm-1": [0, 269], "kinetic_energy_percent": {"Zn": 73, "Mn": 17, "O": 10}}, {"branches": 60, "range_cm-1": [377, 564], "kinetic_energy_percent": {"O": 90}}], "zero_point_energy_meV_per_atom": 58.3, "vibrational_free_energy_meV_per_atom": {"50 K": 58, "100 K": 56, "200 K": 45, "298 K": 26, "600 K": -71, "1000 K": -255}, "vibrational_entropy_J_per_K_mol_atoms": {"50 K": 1.8, "100 K": 6.3, "200 K": 15.1, "298 K": 22.4, "600 K": 37.8, "1000 K": 50.1}, "isochoric_heat_capacity_J_per_K_mol_atoms": {"50 K": 4.1, "100 K": 9.2, "200 K": 16.3, "298 K": 20.0, "600 K": 23.5, "1000 K": 24.4}, "isochoric_specific_heat_at_298_K_J_per_g_K": 0.506, "mean_on_site_force_constant_N_per_m": {"Zn": 172, "Mn": 176, "O": 196}, "rms_displacement_along_one_axis_at_298_K_Å": null, "rms_displacement_along_one_axis_at_0_K_Å": null, "rms_displacement_by_axis_at_298_K_Å": null}, "structure": {"cell": {"a": 3.252, "c": 26.411}, "sites": [["Zn", "1a", 0, 0, 0], ["Zn", "1a", 0, 0, 0.1965], ["Zn", "1a", 0, 0, 0.3929], ["Zn", "1a", 0, 0, 0.5893], ["Zn", "1a", 0, 0, 0.7946], ["Zn", "1b", "1/3", "2/3", 0.0982], ["Zn", "1b", "1/3", "2/3", 0.2947], ["Zn", "1b", "1/3", "2/3", 0.4912], ["Mn", "1b", "1/3", "2/3", 0.6917], ["Mn", "1b", "1/3", "2/3", 0.897], ["O", "1a", 0, 0, 0.1216], ["O", "1a", 0, 0, 0.3181], ["O", "1a", 0, 0, 0.5145], ["O", "1a", 0, 0, 0.7201], ["O", "1a", 0, 0, 0.9254], ["O", "1b", "1/3", "2/3", 0.0234], ["O", "1b", "1/3", "2/3", 0.2199], ["O", "1b", "1/3", "2/3", 0.4163], ["O", "1b", "1/3", "2/3", 0.6131], ["O", "1b", "1/3", "2/3", 0.8184]], "relaxed_in": "r²SCAN+U (U = 1.7 eV on Mn)", "starting_structure": "a calculated one from the Materials Project"}, "ground_state": {"method": "r²SCAN+U", "program": "dft", "energy_above_hull_meV_per_atom": 8, "magnetic_order": "antiferromagnetic"}, "notes_on_the_results": {"notes": ["At Γ the optical modes are at 29, 30, 30, 31, 52, 53, 59, 59, 74, 74, 77, 77, 80, 82, 84, 84, 86, 88, 88, 92, 92, 93, 93, 99, 101, 104, 108, 109, 111, 119, 119, 122, 122, 124, 128, 130, 132, 151, 151, 152, 157, 167, 209, 216, 232, 243, 243, 248, 249, 256, 258, 259, 262, 263, 264, 265, 269, 377, 388, 389, 392, 392, 392, 392, 397, 397, 403, 404, 410, 411, 416, 417, 420, 421, 421, 422, 424, 427, 428, 430, 433, 435, 435, 436, 439, 443, 443, 444, 453, 453, 460, 462, 466, 466, 469, 470, 480, 488, 521, 523, 524, 524, 526, 532, 533, 537, 540, 541, 543, 543, 544, 547, 550, 554, 555, 560 and 563 cm⁻¹. That is without the field of a longitudinal wave, which raises no mode above the highest.", "On the zone's boundary, where a wave doubles the cell, the lowest mode at each point is 14 cm⁻¹ at q = (0, 0, 1/2), 64 cm⁻¹ at q = (1/4, 0, 0), 66 cm⁻¹ at q = (1/4, 0, 1/2), 84 cm⁻¹ at q = (1/2, 0, 0), 84 cm⁻¹ at q = (1/2, 0, 1/2), 90 cm⁻¹ at q = (1/4, 1/4, 0) and 91 cm⁻¹ at q = (1/4, 1/4, 1/2). The softest has 76% of its kinetic energy on Zn and 20% on O, and moves the atoms mostly perpendicular to c.", "A mode at Γ or on the zone's boundary is too soft, beside the calculation's noise, to be sure of its frequency or that it's real, so the displacements are unsettled and may be far off, and the sums at 50 to 200 K are less sure than the rest.", "The forces are those of its calculated antiferromagnetic order at 0 K.", "The dispersion's lines are in the reciprocal axes of the conventional cell, and run from Γ up to the wave that doubles the cell in which modes are counted, so each point also has the modes that are folded onto it. A point with * is interpolated, which is least sure for the lowest branches, and can make a real mode imaginary. At ζ = 0 the longitudinal modes have their shift for that direction. The moments make some equivalent directions unlike. Each line is only one of those, and its indices don't say which. Only the lowest and the highest modes are listed, and … stands for the rest.", "The remaining notes are on the crystal's structure and ground state.", "In its magnetic order, a distortion shifts atoms by up to 0.05 Å, which is averaged out in the structure that is given."]}, "run_times": {"this_property": ["r²SCAN+U single point, 182 runs (80 atoms, 96 k-points, spin-polarised): 2.0 to 19 min each on 16 vCPUs, summing to 18 h.", "r²SCAN+U single point, 603 runs (160 atoms, 48 k-points, spin-polarised): 2.6 to 29 min each on 32 vCPUs, summing to 98 h.", "PBEsol+U single point, 4 runs (80 atoms, spin-polarised): from 29 s (12 k-points) to 2.5 min (40 k-points) on 16 vCPUs, summing to 5.5 min.", "PBEsol+U search for the lowest filling of the orbitals (80 atoms, 9 k-points, spin-polarised, light settings): 53 s on 16 vCPUs (AMD EPYC).", "PBEsol+U relaxation (80 atoms, 24 k-points, spin-polarised, 4 steps): 1.7 min on 16 vCPUs (Intel Xeon).", "PBEsol+U single point with band energies, 2 runs (80 atoms, 40 k-points, spin-polarised): 5.1 min (bands at 33 k-points) and 9.6 min (bands at 66 k-points) on 16 vCPUs (Intel Xeon).", "PBEsol+U DFPT permittivity and Born charges with their ground state (80 atoms, 40 k-points, further k-points of its own for the field's response, spin-polarised): 18 min on 16 vCPUs (AMD EPYC).", "phonopy, phonon spectrum and thermal properties from given force constants (40 atoms): 14 s on 4 vCPUs (AMD EPYC).", "phonopy, phonon density of states from given force constants (40 atoms): 5 s on 4 vCPUs (AMD EPYC).", "phonopy, phonon dispersion from given force constants (40 atoms): 3 s on 4 vCPUs (AMD EPYC).", "Together these used 3440 vCPU-hours."]}}